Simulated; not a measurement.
{"formula": "BaRu2Al9", "space_group": "P6/mmm", "property": "electric field gradients and quadrupole couplings", "method": {"name": "r²SCAN", "program": "dft", "known_error": "In our tests on 74 crystals, 83 quadrupole couplings of various elements lay typically 10% from the measured ones, and within 25% four times in five, though small ones can be far off."}, "notes": ["The gradients are for atoms at rest. Vzz is the tensor's principal value of largest size. A coupling is the size of eQVzz/h, for the isotope's tabulated quadrupole moment Q (Stone, IAEA, INDC(NDS)-0833, 2021). A site's number counts its element's sites in the structure's order."], "caution": "Some of these results are doubtful; see the notes after them.", "values": {"sites": {"Ba": {"Vzz_1e21_V_per_m2": -2.4, "asymmetry": 0.0, "isotope": "137Ba", "quadrupole_coupling_size_MHz": 13.7, "highest_NQR_line_MHz": 6.84}, "Ru": {"Vzz_1e21_V_per_m2": 1.96, "asymmetry": 0.0, "isotope": "101Ru", "quadrupole_coupling_size_MHz": 21.8, "highest_NQR_line_MHz": 6.55}, "Al1": {"Vzz_1e21_V_per_m2": -7.12, "asymmetry": 0.25, "Vzz_axis": "at right angles to c (towards a neighbouring Ru)", "isotope": "27Al", "quadrupole_coupling_size_MHz": 25.2, "highest_NQR_line_MHz": 7.48}, "Al2": {"Vzz_1e21_V_per_m2": 1.51, "asymmetry": 0.72, "Vzz_axis": "at right angles to c", "isotope": "27Al", "quadrupole_coupling_size_MHz": 5.34, "highest_NQR_line_MHz": 1.48}}}, "structure": {"cell": {"a": 8.163, "c": 4.018}, "sites": [["Ba", "1a", 0, 0, 0], ["Ru", "2c", "1/3", "2/3", 0], ["Al", "3f", 0.5, 0, 0], ["Al", "6m", 0.2144, 0.4288, 0.5]], "relaxed_in": "r²SCAN", "starting_structure": "a calculated one from the Alexandria database"}, "ground_state": {"method": "r²SCAN", "program": "dft", "energy_above_hull_meV_per_atom": 36, "magnetic_order": "none"}, "notes_on_the_results": {"notes": ["By Löwdin's projections, Al1's p orbital along the axis of Vzz holds 0.84 electrons, and the two across it 0.59 each on average; Al2's p orbital along the axis of Vzz holds 0.67 electrons, and the two across it 0.72 each on average. These counts move charge from anions to cations, so they compare only between sites with like neighbours, and to about 0.03 electron. In our tests such counts followed large changes of a gradient, but not always those of about 10%.", "At Ba and Ru, a coarser mesh of k-points may change the gradient by up to a quarter, or by 0.04 × 10²¹ V/m² where it is small."]}, "run_times": {"this_property": ["r²SCAN single point with electric field gradients (12 atoms, 1,024 k-points): 7 s on 16 vCPUs (AMD EPYC).", "r²SCAN single point with electric field gradients (12 atoms, 432 k-points): 14 s on 4 vCPUs (AMD EPYC).", "r²SCAN single point (12 atoms, 432 k-points): 14 s on 4 vCPUs (AMD EPYC).", "Together these used 3.7 vCPU-minutes."]}}